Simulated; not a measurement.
{"formula": "NaLiInBr3", "space_group": "P2_1/m", "property": "spin–orbit splittings at the band edges", "method": {"name": "r²SCAN with spin–orbit coupling", "program": "dft", "known_error": "In our tests on 11 semiconductors with no atom heavier than tellurium, r²SCAN's split-off energies were typically 5% under the measured ones (in Carrier and Wei, arXiv:cond-mat/0403409), while its gaps are usually too narrow, and its spin splittings have had only one test against measurement (Sakano et al., arXiv:1205.3005)."}, "notes": ["The bands, and so the gap, were made self-consistent with spin–orbit coupling, with no atom moved.", "The crystal has an inversion, which with time reversal keeps every level twofold, so no band's spins are split.", "Coordinates of k are in the reciprocal axes of the conventional cell.", "The remaining notes are on the crystal's structure and ground state.", "The gap of a halide in r²SCAN+rVV10 is typically 25 to 35% too narrow, by our tests."], "structure": {"cell": {"a": 8.754, "b": 4.322, "c": 9.502, "beta": 104.26}, "sites": [["Na", "2e", 0.1625, 0.25, 0.1403], ["Li", "2e", 0.589, 0.25, 0.6099], ["In", "2e", 0.7031, 0.25, 0.2204], ["Br", "2e", 0.0546, 0.25, 0.8274], ["Br", "2e", 0.3044, 0.25, 0.4618], ["Br", "2e", 0.6112, 0.25, 0.8766]], "relaxed_in": "r²SCAN+rVV10", "starting_structure": "a calculated one from the Alexandria database"}, "values": {"r²SCAN_gap_without_the_coupling_eV": 3.39, "r²SCAN_gap_with_the_coupling_eV": 3.36, "valence_top_at": "near k = (0.5, 0.15, −0.5)", "conduction_bottom_at": "zone-boundary point k = (0.5, 0, −0.5)", "valence_spin_splitting_meV": 0, "valence_spin_splitting_coefficient_α_eV_Å": 0, "conduction_spin_splitting_meV": 0, "conduction_spin_splitting_coefficient_α_eV_Å": 0}, "ground_state": {"method": "r²SCAN+rVV10", "program": "dft", "energy_above_hull_meV_per_atom": 51, "magnetic_order": "none"}, "notes_on_the_results": {"notes": ["Without the coupling, neither edge is a threefold level that lies clear of the other bands, so no split-off energy is given."]}, "run_times": {"this_property": ["r²SCAN single point, 2 runs (12 atoms): 7 s (30 k-points) and 15 s (120 k-points) on 4 vCPUs (Intel Xeon).", "r²SCAN single point with band energies, 2 runs (12 atoms, 30 k-points): 9 s (bands at 86 k-points) and 10 s (bands at 46 k-points) on 16 vCPUs (Intel Xeon).", "r²SCAN single point with band energies (12 atoms, 30 k-points, bands at 41 k-points): 23 s on 4 vCPUs (Intel Xeon).", "r²SCAN+SOC single point with band energies (12 atoms, 30 k-points, with a search for the band edges over many further k-points): 13 s on 16 vCPUs (Intel Xeon).", "Together these used 12 vCPU-minutes."]}}